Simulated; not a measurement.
{"series": "Capture at the (+1/0) level of C_Ge in germanium, alone and with a neighbouring defect", "what_changes": "the neighbour", "about": "These values are gathered from the members' own records, and the series may have further members that aren't given here. A pair of members is compared in the methods that have both. The methods disagree on it if two put it in opposite orders, each by more than any stated margin, and it's otherwise too close to tell if one is within that margin. Signs are counted likewise. A percentage is null where the mean size is within the margin. Agreement between methods doesn't show that they're right.", "quantities": [{"quantity": "the level above the valence band, in eV", "methods_and_checks": ["DFT, in supercells of 120 to 224 sites, with the screened hybrid HSE06, r²SCAN with 1/ε∞ of exact exchange (DD-r²SCAN), the middle-range hybrid HISS and plain r²SCAN. Each has its own band edges and its own curves, along the line between the two charges' minima. A small v is a vacancy. HSE06's levels passed their lab check, missing 55 measured ones, mostly in Si, Ge and GaN, by 0.13 eV on average (10% of the gap), while HISS's and r²SCAN's failed it. HSE06's differences within a host missed by 0.14 eV, nearly their own mean size, its only three in oxides were about 0.4 eV too shallow, and no gate oxide or silicon nitride was checked."], "members": [{"member": "C_Ge–P_Ge", "note": "Its own record has further notes.", "HSE06": 0.45}, {"member": "C_Ge–S_Ge", "DD-r²SCAN": 0.24, "r²SCAN": 0.09}, {"member": "As_Ge–C_Ge", "note": "Its own record has further notes.", "DD-r²SCAN": 0.24}, {"member": "Bi_Ge–C_Ge", "HSE06": 0.46, "DD-r²SCAN": 0.34, "r²SCAN": 0.21}]}, {"quantity": "the mean of the two charges' relaxation energies, in eV", "methods_and_checks": ["DFT, in supercells of 120 to 224 sites, with the screened hybrid HSE06, r²SCAN with 1/ε∞ of exact exchange (DD-r²SCAN), the middle-range hybrid HISS and plain r²SCAN. Each has its own band edges and its own curves, along the line between the two charges' minima. A small v is a vacancy. These missed their lab check: 20 in HSE06, mostly in GaN, were too large by 0.17 eV on average (53% of their mean), as an offset and not a factor, though changes within a host were good to 28%."], "members": [{"member": "C_Ge–P_Ge", "note": "Its own record has further notes. HSE06's, DD-r²SCAN's, HISS's and r²SCAN's rest on an extended curve."}, {"member": "C_Ge–S_Ge"}, {"member": "As_Ge–C_Ge", "note": "Its own record has further notes. HSE06's, DD-r²SCAN's, HISS's and r²SCAN's rest on an extended curve."}, {"member": "Bi_Ge–C_Ge", "note": "HSE06's, DD-r²SCAN's, HISS's and r²SCAN's rest on an extended curve."}]}, {"quantity": "the classical barrier to capturing an electron, in eV, where the level is in the gap and the curves give one under 2.5", "methods_and_checks": ["DFT, in supercells of 120 to 224 sites, with the screened hybrid HSE06, r²SCAN with 1/ε∞ of exact exchange (DD-r²SCAN), the middle-range hybrid HISS and plain r²SCAN. Each has its own band edges and its own curves, along the line between the two charges' minima. A small v is a vacancy. These missed their lab check: half of 16 in HSE06 were 0.12 to 2.3 eV where the measured activation energy is under 0.09, so a high one doesn't show that the real capture is slow."], "members": [{"member": "C_Ge–P_Ge", "note": "Its own record has further notes. HSE06's, DD-r²SCAN's, HISS's and r²SCAN's rest on an extended curve.", "DD-r²SCAN": 0.01, "HISS": 0.04, "r²SCAN": 0.08}, {"member": "C_Ge–S_Ge"}, {"member": "As_Ge–C_Ge", "note": "Its own record has further notes. HSE06's, DD-r²SCAN's, HISS's and r²SCAN's rest on an extended curve.", "HSE06": 0.0, "DD-r²SCAN": 0.0, "HISS": 0.0, "r²SCAN": 0.0}, {"member": "Bi_Ge–C_Ge", "note": "HSE06's, DD-r²SCAN's, HISS's and r²SCAN's rest on an extended curve.", "HSE06": 0.06, "HISS": 0.06, "r²SCAN": 0.02}]}, {"quantity": "the classical barrier to capturing a hole, in eV, where the level is in the gap and the curves give one under 2.5", "methods_and_checks": ["DFT, in supercells of 120 to 224 sites, with the screened hybrid HSE06, r²SCAN with 1/ε∞ of exact exchange (DD-r²SCAN), the middle-range hybrid HISS and plain r²SCAN. Each has its own band edges and its own curves, along the line between the two charges' minima. A small v is a vacancy. These missed their lab check: half of 16 in HSE06 were 0.12 to 2.3 eV where the measured activation energy is under 0.09, so a high one doesn't show that the real capture is slow."], "members": [{"member": "C_Ge–P_Ge", "note": "Its own record has further notes."}, {"member": "C_Ge–S_Ge", "note": "DD-r²SCAN's, HISS's and r²SCAN's rest on an extended curve.", "r²SCAN": 0.0}, {"member": "As_Ge–C_Ge", "note": "Its own record has further notes.", "HSE06": 0.05}, {"member": "Bi_Ge–C_Ge", "note": "HSE06's, DD-r²SCAN's and HISS's rest on an extended curve.", "HSE06": 0.01, "DD-r²SCAN": 0.0, "HISS": 0.0, "r²SCAN": 0.0}]}]}